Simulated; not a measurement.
{"formula": "KCmS4", "space_group": "P4/nbm", "property": "band gap", "method": {"name": "HSE06, without phonons or spin–orbit coupling, but for the values that name the coupling", "program": "dft", "known_error": "We have no test on such magnets, and in our tests on four magnetic dioxides of actinides HSE06 missed the measured gap by 0.3 eV on average."}, "notes": ["HSE06's band edges were sought on its k-mesh, at points where the ground state's bands lie at or near their edges, and where its own levels pointed to a narrower gap. So a place that symmetry doesn't fix is usually taken from those bands, and is only rough.", "That is with the moments along c, and is only an estimate, since a magnet's band edges may be other states in the two methods.", "Coordinates of k are in the reciprocal axes of the conventional cell.", "The remaining notes are on the crystal's structure and ground state.", "Nearly all the compounds of Cm from which the hull is built are copies of like elements' compounds, so a missing competing phase is likelier than usual.", "r²SCAN can choose the wrong magnetic order, or give one to a crystal that really has none."], "values": {"band_gap_eV": 2.1, "gap_type": "indirect", "valence_top_at": "Γ", "conduction_bottom_at": "near k = (0.27, 0.27, 0.01)", "least_direct_gap_eV": 2.74, "least_direct_gap_at": "Γ", "band_gap_with_spin_orbit_eV": 2.05}, "structure": {"origin_choice": 2, "cell": {"a": 6.005, "c": 7.973}, "sites": [["K", "2a", 0.25, 0.25, 0], ["Cm", "2b", 0.25, 0.25, 0.5], ["S", "8m", 0.1261, 0.8739, 0.2907]], "relaxed_in": "r²SCAN", "starting_structure": "a guess, made by putting other elements into another crystal's structure, with its cell estimated from like compounds, by learned potentials and a fit to DFT's volumes"}, "ground_state": {"method": "r²SCAN", "program": "dft", "energy_above_hull_meV_per_atom": 7, "band_gap_eV": 1.47, "band_gap_with_spin_orbit_eV": 1.42, "magnetic_order": "antiferromagnetic"}, "notes_on_the_results": {"notes": ["The gap with spin–orbit coupling is HSE06's, less the 0.05 eV that the coupling takes from the gap in r²SCAN on this structure."]}, "run_times": {"this_property": ["HSE06 single point with band energies (12 atoms, 32 k-points, bands at 2 k-points, spin-polarised): 2.2 min on 16 vCPUs (Intel Xeon)."]}}